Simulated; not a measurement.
{"formula": "CaSn2N2", "space_group": "R-3m", "property": "refractive index and optical absorption", "method": {"name": "r²SCAN+rVV10 by independent particles, moved to HSE06's gap, without excitons, local fields, phonons or spin–orbit coupling", "program": "dft", "known_error": "In our tests on 54 crystals with direct gaps over 1.2 eV, it missed the refractive index measured below the gap by 3% on average, while Abbe numbers were about a quarter too high, and absorption near the edge was often only half the measured."}, "notes": ["Local fields would lower the index and the absorption most for light polarised perpendicular to its layers. In our tests on four layered semiconductors, that index less the one within the layers was 0.2 to 0.6 too high, so a large birefringence may be half the real one, and a small one many times too small or of the wrong sign.", "The onsets share the error of HSE06's gap. In our tests on 150 semiconductors to which it gave 1 to 4 eV, HSE06 missed the measured gap by 0.3 eV on average, and was up to about 1 eV too narrow in ionic ones.", "Coordinates of k are in the reciprocal axes of the conventional cell.", "The remaining notes are on the crystal's structure and ground state.", "The gap in r²SCAN+rVV10 is typically 20 to 30% too narrow, by our tests."], "caution": "Some of these results are doubtful; see the notes after them.", "structure": {"cell": {"a": 3.344, "c": 28.279}, "sites": [["Ca", "3a", 0, 0, 0], ["Sn", "6c", 0, 0, 0.2356], ["N", "6c", 0, 0, 0.3873]], "relaxed_in": "r²SCAN+rVV10", "starting_structure": "a calculated one from the Alexandria database"}, "values": {"refractive_index_at_long_wavelengths": 2.89, "electronic_permittivity": 8.34, "refractive_index_at_589_nm": 3.38, "refractive_index_at_589_nm_by_polarisation": {"across c": 3.55, "along c": 3.02}, "birefringence_at_long_wavelengths": 0.38, "birefringence_at_589_nm": 0.537, "abbe_number": null, "onset_of_direct_absorption_at_1_per_μm_eV": 2.15, "onset_above_band_gap_eV": 0.29, "onset_of_direct_absorption_at_10_per_μm_eV": 2.54, "direct_absorption_at_589_nm_per_μm": 0.61, "efficiency_of_an_ideal_solar_cell_0.5_μm_thick_by_direct_absorption_percent": 17.6}, "ground_state": {"method": "r²SCAN+rVV10", "program": "dft", "energy_above_hull_meV_per_atom": 98, "magnetic_order": "none"}, "notes_on_the_results": {"notes": ["Every transition is moved up by 0.31 eV, which makes the least direct gap 1.92 eV, as in HSE06. The band gap in HSE06 is 1.86 eV, and without phonons nothing is absorbed between the two.", "The transition across r²SCAN+rVV10's least direct gap, at the zone-boundary point k = (0.5, 0, 0.5), is forbidden or nearly so: its Kane energy 2|p|²/m is under 0.01 eV. The first transition at that point whose mean Kane energy is 1 eV or more lies 0.48 eV higher.", "The polarisations' onsets lie close together: their spread, from where one reaches 1 per μm to where all do, is 0.04 eV.", "Up to 9 eV, the mean ε₂, smoothed, has peaks of 14 at 3.3 eV and 12 at 5.7 eV.", "Light of 589 nm lies above the direct gap, so the index there is the real part of a complex one, which we haven't tested and which can change fast with the wavelength. The mean index rises by 0.5577 from 656 to 486 nm, for an Abbe number of 4.3, which doesn't count, since the crystal absorbs at or near those wavelengths.", "Sunlight (AM1.5G) offers 17.9 mA/cm² above the band gap of 1.86 eV, of which a film 500 nm thick on a mirror, with no reflection at its front, absorbs 12.3 by direct transitions. With only the radiative loss of a perfect absorber with that gap, a film's efficiency would be 17.6%."]}, "run_times": {"this_property": ["HSE06 single point with band energies (5 atoms, 169 k-points, bands at 4 k-points): 11 s on 16 vCPUs (AMD EPYC).", "r²SCAN+rVV10 single point with independent-particle optics, 2 runs (5 atoms, 196 k-points): 9 s (1 k-point for the optics, 14 empty bands) and 1.9 min (24 empty bands) on 4 vCPUs (AMD EPYC).", "Together these used 11 vCPU-minutes."]}}